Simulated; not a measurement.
{"formula": "MgTi2O5", "space_group": "Cmcm", "property": "point defect", "of": {"defect": "Li on Mg's site"}, "method": {"name": "DD-RSH-CAM supercell at one k-point, with the atoms held where r²SCAN left them after a search in PBEsol, and corrected for its size", "program": "VASP 6.6.1, with our DFT code for the band gap and the permittivities, and pydefect 0.10.1 for the correction", "known_error": "Four deep acceptors' levels were 0.4 to 1.2 eV deeper than measured."}, "notes": ["Charges from +3 to −1 were calculated, in a supercell of 80 atoms whose images lie 9.7 Å apart. There, at one mean-value k-point, away from Γ, VASP relaxed 13 defect structures with PBEsol, and then, with r²SCAN, the best at each charge that the defect held. A relaxation stops, often at its first step in the second functional, once it is predicted to gain under 4 meV more in the first or 8 meV in the second, and that gain is counted. One that runs out of steps may have up to 50 meV left. The size correction (after Kumagai and Oba) uses a static permittivity of 19 to 27 by axis.", "VASP then ran DD-RSH-CAM on four of the defect's structures and on the perfect cell, with the atoms held. Those are the states that were stable in r²SCAN or might become so, and the hybrid hasn't tested any other charge. The valence-band top is the perfect cell's highest level, moved by r²SCAN's step from its k-point to the true top, and the gap of 5.9 eV is DD-RSH-CAM's by our DFT code. DD-RSH-CAM's share of exact exchange falls from 100% at short range to 21% at long range, which is the inverse of the crystal's electronic permittivity, and is half way between at 0.3 Å. Where a band edge is made of d levels whose shell isn't full, DD-RSH-CAM's gap can be far too wide: by 1 to 3 eV in the monoxides from MnO to NiO (Liu et al., 2020, J. Phys.: Condens. Matter 32, 015502). In our tests it is 0.7 eV too wide in TiO₂, whose shell is empty, and in LiCoO₂, whose cobalt has no moment, it is 6.5 eV where HSE06 gives 4.2.", "This Li has no valence electron left to give once the defect's charge is −1, so at +1 the further holes are on the host's atoms, some of which may have formed a new bond. Only the nearest neighbours are listed, so longer bonds may be left out.", "The remaining notes are on the crystal's structure and ground state.", "In a wide-gap oxide of Ti, V, Nb, Ta, Mo or W, the gap in r²SCAN is typically 0 to 15% below the measured edge of absorption, by our tests."], "caution": "Some of these results are doubtful; see the notes after them.", "values": {"host_band_gap_eV": 5.93, "stable_charges": [1, -1], "further_charges_may_be_stable": true, "transition_levels": [{"charges": "+1/-1", "above_valence_band_eV": 1.89, "below_conduction_band_eV": 4.04}]}, "structure": {"cell": {"a": 3.729, "b": 9.725, "c": 10.015}, "sites": [["Mg", "4c", 0, 0.196, 0.25], ["Ti", "8f", 0, 0.1328, 0.5672], ["O", "4c", 0, 0.7832, 0.25], ["O", "8f", 0, 0.0465, 0.113], ["O", "8f", 0, 0.3137, 0.0623]], "relaxed_in": "r²SCAN", "starting_structure": "a calculated one from the Materials Project"}, "ground_state": {"method": "r²SCAN", "program": "our DFT code", "energy_above_hull_meV_per_atom": 0, "magnetic_order": "none"}, "notes_on_the_results": {"notes": ["As the Fermi level rises through the gap, the defect's charge goes from +1 to −1. (+1/−1) lies 1.89 eV above the valence-band top and 4.04 eV below the conduction-band bottom. It takes more than one electron at once, but there the charge 0 lies 0.05 eV higher, so near that a negative U isn't shown.", "Counting from the valence-band top, the study from r²SCAN's energies, in HSE06's gap of 4.5 eV, has (+1/0) unsettled at 0.60 eV; (0/−1) at 0.96 eV. That puts (0/−1) 3.52 eV below HSE06's conduction-band bottom. That study's energy at a charge of 0 isn't plain r²SCAN's, whose self-interaction tends to spread a carrier. The trapped hole's energy is taken from its orbital, as calculated in the same structure without that carrier.", "At a charge of −1, it has 6 O at 1.96 to 2.31 Å, where Mg had 6 O at 2.00 to 2.20 Å. At a charge of +1, it has 6 O at 1.82 to 2.37 Å, where Mg had 6 O at 2.00 to 2.20 Å, and lies 0.3 Å off the site, and one O atom has moved 1.0 Å off its site.", "At a charge of +1, DD-RSH-CAM leaves a force of 1.5 eV/Å, net of any in the perfect cell, on an atom, so that state might gain up to some tenths of an eV by relaxing. With self-interaction taken out, the study in r²SCAN traps a hole 0.96 eV from the valence-band top, at a charge of 0. Methods can differ by half an eV or more on such a carrier, even on one structure."]}, "run_times": {"this_property": ["Our DFT code, r²SCAN DFPT permittivity and Born charges with their ground state (16 atoms, 48 k-points, further k-points of its own for the field's response): 10 s on 16 vCPUs (AMD EPYC).", "Our DFT code, RPA@r²SCAN dielectric matrix at one q-point with its ground state (16 atoms, 5 k-points, 757 empty bands, 150 eV screening cutoff): 12 s on 16 vCPUs (AMD EPYC).", "Our DFT code, DD-RSH-CAM single point (16 atoms, 30 k-points): 30 s on 16 vCPUs (AMD EPYC).", "Our DFT code, DD-RSH-CAM's screened stand-in single point with band energies (16 atoms, 30 k-points, bands at 3 k-points): 44 s on 16 vCPUs (AMD EPYC).", "Our DFT code, r²SCAN single point (16 atoms, 48 k-points): 5 s on 4 vCPUs (AMD EPYC).", "Our DFT code, HSE06 single point with band energies (16 atoms, 30 k-points, bands at 3 k-points): 40 s on 16 vCPUs (AMD EPYC).", "Our DFT code, r²SCAN single point with band energies (16 atoms, 108 k-points, bands at 4 k-points): 7 s on 4 vCPUs (AMD EPYC).", "Our DFT code, r²SCAN DFPT Γ-point phonons, permittivity and Born charges with their ground state (16 atoms, 48 k-points, further k-points of its own for the field's response): 28 s on 16 vCPUs (AMD EPYC).", "pydefect, finite-size charge corrections, 24 runs: 1 to 4 s each on 4 vCPUs (AMD EPYC), summing to 60 s.", "Its runs, timed or not, include those on the perfect crystal, and the semilocal search for the defect's structures."]}}